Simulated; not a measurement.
{"formula": "Mg2Cd3Se5", "space_group": "I-4m2", "property": "point defect", "of": {"defect": "Cd on Mg's site"}, "method": {"name": "DD-RSH-CAM supercell at one k-point, with the atoms held where r²SCAN+rVV10 left them after a search in PBEsol, and corrected for its size", "program": "VASP 6.6.1, with our DFT code for the band gap and the permittivities, and pydefect 0.10.1 for the correction"}, "notes": ["Charges from +2 to −2 were calculated, in a supercell of 50 atoms whose images lie 9.6 Å apart. There, at one mean-value k-point, away from Γ, VASP relaxed 16 defect structures with PBEsol, and then, with r²SCAN+rVV10, the best at each charge that the defect held. A relaxation stops, often at its first step in the second functional, once it is predicted to gain under 4 meV more in the first or 8 meV in the second, and that gain is counted. One that runs out of steps may have up to 50 meV left. The size correction (after Kumagai and Oba) uses a static permittivity of 8.2 to 8.4 by axis.", "An electron that might trap itself beside it wasn't sought. This Cd has no valence electron left to give once the defect's charge is 0, so at +2 the further holes are on the host's atoms. Only the nearest neighbours are listed, so longer bonds may be left out.", "The remaining notes are on the crystal's structure and ground state.", "The gap in r²SCAN+rVV10 is typically 20 to 30% too narrow, by our tests."], "caution": "Some of these results are doubtful; see the notes after them.", "structure": {"cell": {"a": 4.272, "c": 30.034}, "sites": [["Mg", "4e", 0, 0, 0.4008], ["Cd", "2a", 0, 0, 0], ["Cd", "4e", 0, 0, 0.1984], ["Se", "2c", 0, 0.5, 0.25], ["Se", "4f", 0, 0.5, 0.0518], ["Se", "4f", 0, 0.5, 0.6466]], "relaxed_in": "r²SCAN+rVV10", "starting_structure": "a calculated one, made by putting other elements into a structure from the Materials Project or the Crystallography Open Database and relaxing it with the learned potential PET-OMat"}, "values": {"host_band_gap_eV": 2.92, "stable_charges": [2, 0], "further_charges_may_be_stable": true, "transition_levels": [{"charges": "+2/0", "above_valence_band_eV": 0.13, "below_conduction_band_eV": 2.8}]}, "ground_state": {"method": "r²SCAN+rVV10", "program": "our DFT code", "energy_above_hull_meV_per_atom": 12, "magnetic_order": "none"}, "notes_on_the_results": {"notes": ["VASP then ran DD-RSH-CAM on two of the defect's structures and on the perfect cell, with the atoms held. Those are the states that were stable in r²SCAN or might become so, and the hybrid hasn't tested any other charge. The valence-band top is the perfect cell's highest level, moved by r²SCAN's step from its k-point to the true top, and the gap of 2.9 eV is DD-RSH-CAM's by our DFT code. DD-RSH-CAM's share of exact exchange falls from 100% at short range to 18% at long range, which is the inverse of the crystal's electronic permittivity, and is half way between at 0.4 Å.", "As the Fermi level rises through the gap, the defect's charge goes from +2 to 0. (+2/0) lies 0.13 eV above the valence-band top and 2.80 eV below the conduction-band bottom. It takes more than one electron at once, and there the charge +1 lies at most 0.13 eV higher (which is what a free hole adds to the charge of 0), so the size of any negative U isn't known. No negative state was found to be stable in the gap.", "Counting from the valence-band top, the study from r²SCAN+rVV10's energies, in HSE06's gap of 2.3 eV, has no level in the gap.", "At a charge of 0, it has 4 Se at 2.65 Å, where Mg had 4 Se at 2.57 Å. At a charge of +2, it has 4 Se at 2.53 to 2.79 Å, where Mg had 4 Se at 2.57 Å, and lies 0.7 Å off the site, and 2 Se atoms have moved 0.9 Å off their sites, and two Se have formed a bond of 2.45 Å.", "That near the valence-band top, and at so high a charge, (+2/0) may not lie in the gap at all, given the error of the correction for the cell's size."], "on_the_method": {"known_error": "This sort of defect wasn't checked systematically, but donors' levels deeper than 0.1 eV were 0.4 eV from measured ones on average, and anion vacancies' 0.2 eV."}}, "run_times": {"this_property": ["Our DFT code, r²SCAN DFPT permittivity and Born charges with their ground state (10 atoms, 81 k-points, further k-points of its own for the field's response): 44 s on 16 vCPUs (AMD EPYC).", "Our DFT code, RPA@r²SCAN dielectric matrix at one q-point with its ground state (10 atoms, 9 k-points, 1,143 empty bands, 150 eV screening cutoff): 61 s on 16 vCPUs (AMD EPYC).", "Our DFT code, DD-RSH-CAM single point (10 atoms, 49 k-points): 64 s on 16 vCPUs (AMD EPYC).", "Our DFT code, r²SCAN single point, 2 runs (10 atoms): 13 s (49 k-points) and 19 s (144 k-points) on 4 vCPUs (AMD EPYC).", "Our DFT code, r²SCAN single point with band energies, 2 runs (10 atoms, 49 k-points): 12 s (bands at 3 k-points) and 20 s (bands at 33 k-points) on 4 vCPUs (AMD EPYC).", "Our DFT code, HSE06 single point (10 atoms, 49 k-points): 53 s on 16 vCPUs (AMD EPYC).", "Our DFT code, r²SCAN single point with band energies (10 atoms, 81 k-points, bands at 4 k-points): 10 s on 4 vCPUs (Intel Xeon 6975P-C).", "Our DFT code, r²SCAN DFPT Γ-point phonons, permittivity and Born charges with their ground state (10 atoms, 81 k-points, further k-points of its own for the field's response): 3.2 min on 4 vCPUs (Intel Xeon 6975P-C).", "pydefect, finite-size charge corrections, 16 runs: 2 to 4 s each on 4 vCPUs (AMD EPYC), summing to 39 s.", "Its runs, timed or not, include those on the perfect crystal, and the semilocal search for the defect's structures."]}}